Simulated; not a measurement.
{"formula": "RbAsS3", "space_group": "P2_1", "property": "relaxed structure and formation energy", "method": {"name": "r²SCAN+rVV10", "program": "dft"}, "notes": ["A learned potential took the relaxation's first steps, and DFT finished it. No distortion of lower symmetry was looked for, except any that an order of spins or orbitals brings, so the crystal may be unstable against one.", "The hull is built from a list of measured and predicted phases of these elements, in the same method. Most of those were relaxed by a learned potential and then loosely by DFT, which in a few left the potential's cell as it was.", "A label such as S1 counts that element's sites, in the structure's order.", "The formation energy is relative to bcc Rb, grey As and orthorhombic S₈.", "The gap in r²SCAN+rVV10 is typically 20 to 30% too narrow, by our tests."], "caution": "Some of these results are doubtful; see the notes after them.", "structure": {"cell": {"a": 4.65, "b": 7.458, "c": 8.001, "beta": 99.18}, "sites": [["Rb", "2a", 0.06, 0, 0.1898], ["As", "2a", 0.2794, 0.0367, 0.7567], ["S", "2a", 0.0965, 0.3916, 0.4225], ["S", "2a", 0.4055, 0.5874, 0.445], ["S", "2a", 0.4841, 0.8241, 0.9103]], "relaxed_in": "r²SCAN+rVV10", "before_relaxation": {"source": "a guess, made by putting other elements into another crystal's structure, and relaxing or resizing it with learned potentials", "space_group": "P2_1", "cell": {"a": 4.7, "b": 7.581, "c": 8.163, "beta": 100.3}, "sites": [["Rb", "2a", 0.0643, 0, 0.1897], ["As", "2a", 0.2934, 0.0347, 0.7558], ["S", "2a", 0.0862, 0.3921, 0.4205], ["S", "2a", 0.4006, 0.5806, 0.4422], ["S", "2a", 0.4818, 0.8223, 0.9106]]}}, "values": {"formation_energy_eV_per_atom": -0.645, "energy_above_hull_meV_per_atom": 0, "cohesive_energy_eV_per_atom": 3.27, "band_gap_eV": 2.11, "gap_is_direct": false, "least_direct_gap_eV": 2.13, "density_g_per_cm3": 3.11, "volume_Å3_per_atom": 27.4, "magnetic_order": "none", "dimensions_of_bonding": 3, "is_polar": true, "nearest_neighbours_Å": {"S–S": 2.04, "As–S": 2.13, "Rb–S": 3.39}, "neighbours": {"Rb": "9 S at 3.39 to 3.96 Å and 2 As at 3.77 and 3.85 Å [1 more As at 4.35 Å]", "As": "3 S (1 at 2.13, 1 at 2.34 and 1 at 2.38 Å) and 2 Rb at 3.77 and 3.85 Å", "S1": "1 S at 2.04 Å, 1 As at 2.34 Å (S–S–As 100°) and 2 Rb at 3.40 and 3.45 Å", "S2": "1 S at 2.04 Å, 1 As at 2.38 Å (S–S–As 109°) and 3 Rb (1 at 3.58, 1 at 3.90 and 1 at 3.96 Å)", "S3": "1 As at 2.13 Å and 4 Rb at 3.39 to 3.50 Å"}, "lowest_mixture_of_other_formulas": [{"formula": "RbAs2S4", "space_group": "P-1", "share_of_atoms": 0.56, "formation_energy_eV_per_atom": -0.512, "structure_is_by_analogy": true}, {"formula": "Rb3AsS4", "space_group": "Pnma", "share_of_atoms": 0.32, "formation_energy_eV_per_atom": -1.069, "structure_is_from": "Alexandria"}, {"formula": "S", "share_of_atoms": 0.12}], "energy_above_that_mixture_meV_per_atom": -16}, "notes_on_the_results": {"notes": ["Learned potentials relaxed some other structures of this formula and put them higher, and DFT didn't calculate them, so one may still be lower. The nearest is in space group Immm, and is estimated to lie about 45 meV per atom higher.", "The relaxed crystal is itself among the listed phases, one built by analogy with a form of KAsS₃.", "No moments survive from a start with parallel spins.", "The band gap is indirect, from a point near k = (0.37, 0, 0.34) to a point near k = (0.34, 0, −0.52). At their nearest, the two edges' k-points lie 0.11 Å⁻¹ apart. The least direct gap lies at a point near k = (0.35, 0, −0.57). Here k is in the reciprocal axes of the conventional cell."], "on_the_method": {"known_error": "On compounds with a large volume per atom in our tests, it missed measured formation enthalpies by 0.06 eV per atom and volumes by 1.7% on average. Its competing phases and elements may have used any of our builds. Put on one zero, their energies agreed within 0.13 meV per atom in nine of ten, but about one magnetic run in fifty ended in another state."}}, "run_times": {"relaxation_and_ground_state": ["The learned potential PET-MAD, first guess at the structure, which DFT may not use (10 atoms): 11 s on 4 vCPUs (Intel Xeon).", "r²SCAN+rVV10 single point (10 atoms, 45 k-points, spin-polarised): 19 s on 4 vCPUs (AMD EPYC).", "r²SCAN+rVV10 single point (10 atoms, 144 k-points): 8 s on 16 vCPUs (AMD EPYC).", "r²SCAN+rVV10 relaxation (10 atoms, 45 k-points, 8 steps): 10 s on 16 vCPUs (AMD EPYC).", "r²SCAN+rVV10 single point with band energies (10 atoms, 45 k-points, bands at 100 k-points): 9 s on 16 vCPUs (AMD EPYC).", "r²SCAN+rVV10 single point with band energies (10 atoms, 45 k-points, bands at 18 k-points): 11 s on 4 vCPUs (Intel Xeon).", "Together these used 9.9 vCPU-minutes."]}}